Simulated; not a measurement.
{"formula": "Na2NpCl5", "space_group": "Cmcm", "property": "relaxed structure and formation energy", "method": {"name": "r²SCAN+U (U = 1 eV on Np)", "program": "dft", "known_error": "On 18 oxides and halides of Np and Pu in our tests, each left out of the fit of its elements' energies, it missed measured formation enthalpies by 0.04 eV per atom on average, but, partly against estimated enthalpies, it put some halides 0.05 to 0.27 too low."}, "notes": ["A learned potential took the relaxation's first steps, and DFT finished it. No distortion of lower symmetry was looked for, except any that an order of spins or orbitals brings, so the crystal may be unstable against one.", "The values with spin–orbit coupling rest on a further run, with no atom moved and the spins started along c. All the others leave it out.", "The hull is built from a list of measured and predicted phases of these elements, in the same method. Most of those were relaxed by a learned potential and then loosely by DFT, which in a few left the potential's cell as it was.", "The energies of the metals with a U, and of O₂, F₂ and Cl₂, each have a shift that is fitted to measured formation enthalpies.", "In our tests on halides, partly against estimated enthalpies, the method favoured trivalent Np too much, by up to 0.25 eV per atom, which bears on the energy above the hull.", "A label such as Cl1 counts that element's sites, in the structure's order.", "The formation energy is relative to bcc Na, Np's fitted energy and Cl₂'s fitted energy.", "Our list of phases has no other structure of this formula, so none was compared.", "The moments on neptunium are the spins alone, without the orbital moment, which opposes the spin and is usually as large or larger. The real moments on neptunium, and their order, may be quite different, or they may vanish.", "Neptunium has no stable isotope, so this crystal is radioactive.", "The formation energy isn't corrected for spin–orbit coupling.", "In our tests on NpO₂ and PuO₂, the gap in r²SCAN+U was 0.9 to 1.4 eV too narrow (against the measured gaps in McCleskey et al., J. Appl. Phys. 113, 013515, 2013).", "r²SCAN+U can choose the wrong magnetic order, or give one to a crystal that really has none."], "caution": "Some of these results are doubtful; see the notes after them.", "values": {"formation_energy_eV_per_atom": -2.2, "energy_above_hull_meV_per_atom": 73, "band_gap_eV": 2.77, "gap_is_direct": true, "least_direct_gap_eV": 2.77, "density_g_per_cm3": 3.02, "volume_Å3_per_atom": 31.64, "magnetic_order": "ferromagnetic", "kind_of_order_is_decided_in_this_method": false, "net_moment_μB_per_formula_unit": 4.0, "band_gap_with_spin_orbit_eV": 2.71, "dimensions_of_bonding": 3, "is_polar": false, "nearest_neighbours_Å": {"Np–Cl": 2.69, "Na–Cl": 2.75}, "neighbours": {"Na": "6 Cl at 2.75 to 3.09 Å", "Np": "6 Cl (2 at 2.69, 2 at 2.79 and 2 at 2.81 Å)", "Cl1": "2 Np at 2.81 Å (149° apart) and 2 Na at 3.09 Å", "Cl2": "1 Np at 2.69 Å and 2 Na at 2.75 Å", "Cl3": "1 Np at 2.79 Å and 3 Na (2 at 2.81 and 1 at 2.89 Å)"}, "lowest_mixture_of_other_formulas": [{"formula": "NaCl", "space_group": "Fm-3m", "share_of_atoms": 0.5, "formation_energy_eV_per_atom": -2.086, "structure_is_from": "the Materials Project"}, {"formula": "NpCl3", "space_group": "P6_3/m", "share_of_atoms": 0.5, "formation_energy_eV_per_atom": -2.461, "structure_is_from": "the Materials Project"}], "energy_above_that_mixture_meV_per_atom": 73}, "structure": {"cell": {"a": 5.409, "b": 13.49, "c": 13.874}, "sites": [["Na", "8f", 0, 0.1459, 0.052], ["Np", "4c", 0, 0.807, 0.25], ["Cl", "4c", 0, 0.2513, 0.25], ["Cl", "8f", 0, 0.0453, 0.6202], ["Cl", "8f", 0, 0.3088, 0.583]], "relaxed_in": "r²SCAN+U (U = 1 eV on Np)", "before_relaxation": {"source": "a calculated one from the Alexandria database", "space_group": "Cmcm", "cell": {"a": 5.407, "b": 13.8, "c": 13.952}, "sites": [["Na", "8f", 0, 0.1453, 0.0534], ["Np", "4c", 0, 0.8124, 0.25], ["Cl", "4c", 0, 0.262, 0.25], ["Cl", "8f", 0, 0.0452, 0.6202], ["Cl", "8f", 0, 0.3051, 0.5881]]}}, "notes_on_the_results": {"notes": ["Through its 6 Cl, Na shares edges with 3 Na and 3 Np, and corners with 3 Na (Na–Cl–Na 125 to 149°) and 1 Np. Through its 6 Cl, Np shares edges with 6 Na, and corners with 2 Na and 2 Np (Np–Cl–Np 149°).", "The magnetic order is undecided, since the lowest states are too close to rank with confidence.", "Occupations of the f shells' natural orbitals, out of 1 for each spin, with U = 1 eV on Np: Np, majority 1.00 × 3, 0.99, 0.05, 0.03, 0.01 and minority 0.04, 0.03, 0.02, 0.01 × 3, 0.00. These 5f orbitals are found without spin–orbit coupling, which would mix them, so the real states are combinations of them.", "The electrons with a U may settle in several states, and this is the lowest that a search found in this cell.", "The band gap is direct, at Γ. Both edges of the gap belong to the majority spin. The conduction bands are as low at the zone-boundary point k = (0, 1, 0), to within 0.01 eV. Here k is in the reciprocal axes of the conventional cell."]}, "run_times": {"relaxation_and_ground_state": ["The learned potential PET-OMat, first guess at the structure, which DFT may not use (16 atoms): 8 s on 4 vCPUs (AMD EPYC).", "r²SCAN+U single point, 8 runs (16 atoms, spin-polarised): from 34 s (12 k-points, light settings) to 1.9 min (24 k-points) on 4 vCPUs (Intel Xeon), summing to 10 min.", "r²SCAN+U single point, 7 runs (spin-polarised): from 19 s (32 atoms, 15 k-points, light settings) to 79 s (16 atoms, 80 k-points) on 16 vCPUs (Intel Xeon), summing to 4.1 min.", "r²SCAN+U search for the lowest filling of the orbitals, 2 runs (16 atoms, 12 k-points, spin-polarised, light settings): 32 to 46 s each on 4 vCPUs (Intel Xeon).", "r²SCAN+U relaxation (16 atoms, 24 k-points, spin-polarised, 9 steps): 1.9 min on 16 vCPUs (Intel Xeon).", "r²SCAN+U single point with band energies, 2 runs (16 atoms, 80 k-points, spin-polarised): 49 s (bands at 25 k-points) and 70 s (bands at 44 k-points) on 16 vCPUs (Intel Xeon).", "r²SCAN+U single point with band energies (16 atoms, 12 k-points, bands at 11 k-points, spin-polarised): 1.9 min on 4 vCPUs (Intel Xeon).", "r²SCAN+U+SOC single point with band energies (16 atoms, 12 k-points, bands at 11 k-points): 2.0 min on 16 vCPUs (Intel Xeon).", "Together these used 3.6 vCPU-hours."]}}